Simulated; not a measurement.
{"formula": "Ba14Rh3Ag6", "space_group": "P3m1", "property": "relaxed structure and formation energy", "method": {"name": "r²SCAN", "program": "dft", "known_error": "On alloys and other crystals with few anions or none in our tests, it missed measured formation enthalpies by 0.05 eV per atom and volumes by 1.5% on average. Its competing phases and elements may have used any of our builds. Put on one zero, their energies agreed within 0.13 meV per atom in nine of ten, but about one magnetic run in fifty ended in another state."}, "notes": ["A learned potential took the relaxation's first steps, and DFT finished it. No distortion of lower symmetry was looked for, except any that an order of spins or orbitals brings, so the crystal may be unstable against one.", "The hull is built from a list of measured and predicted phases of these elements, in the same method. Most of those were relaxed by a learned potential and then loosely by DFT, which in a few left the potential's cell as it was.", "In our tests the cohesive energies of 22 transition metals missed by 0.4 eV per atom on average, and a compound carries its elements' errors in proportion.", "The states at the Fermi level are averaged over about 0.1 eV.", "A label such as Ba1 counts that element's sites, in the structure's order.", "The formation energy is relative to bcc Ba, fcc Rh and fcc Ag.", "Our list of phases has no other structure of this formula, so none was compared."], "values": {"formation_energy_eV_per_atom": -0.197, "energy_above_hull_meV_per_atom": 51, "cohesive_energy_eV_per_atom": 2.89, "band_gap_eV": 0.0, "states_at_fermi_level_per_eV_per_atom": 0.65, "unenhanced_sommerfeld_coefficient_mJ_per_K2_per_mol_of_atoms": 1.53, "density_g_per_cm3": 5.1, "volume_Å3_per_atom": 40.73, "magnetic_order": "none", "dimensions_of_bonding": 3, "is_polar": true, "nearest_neighbours_Å": {"Ba–Rh": 2.83, "Ba–Ag": 3.3}, "neighbours": {"Ba1, Ba2, Ba5 and Ba6": "1 Rh at 2.85 to 3.10 Å and 3 Ag at 3.30 to 3.58 Å", "Ba3 and Ba4": "1 Rh at 2.83 to 2.84 Å and 4 Ag (2 at 3.50 to 3.52 and 2 at 4.15 to 4.22 Å)", "Rh1 and Rh2": "4 Ba at 2.83 to 2.87 Å [tetrahedron, angles 97 to 120°]", "Rh3": "6 Ba (3 at 3.09 and 3 at 3.10 Å) [octahedron]", "Ag1": "8 Ba (6 at 3.32 to 3.58 and 2 at 4.15 Å)", "Ag2": "8 Ba (6 at 3.30 to 3.50 and 2 at 4.22 Å) and 1 Rh at 4.00 Å"}, "lowest_mixture_of_other_formulas": [{"formula": "Ba3Rh", "space_group": "C2/m", "share_of_atoms": 0.522, "formation_energy_eV_per_atom": -0.224, "structure_is_by_analogy": true}, {"formula": "BaAg", "space_group": "Pnma", "share_of_atoms": 0.348, "formation_energy_eV_per_atom": -0.267, "structure_is_from": "the Materials Project"}, {"formula": "BaAg2", "space_group": "P6/mmm", "share_of_atoms": 0.13, "formation_energy_eV_per_atom": -0.291, "structure_is_from": "the Materials Project"}], "energy_above_that_mixture_meV_per_atom": 51}, "structure": {"cell": {"a": 11.654, "c": 7.964}, "sites": [["Ba", "1a", 0, 0, 0], ["Ba", "1b", "1/3", "2/3", 0.488], ["Ba", "3d", 0.122, 0.878, 0.4638], ["Ba", "3d", 0.2115, 0.7885, 0.9531], ["Ba", "3d", 0.5424, 0.4576, 0.2561], ["Ba", "3d", 0.7882, 0.2118, 0.7917], ["Rh", "1a", 0, 0, 0.6392], ["Rh", "1b", "1/3", "2/3", 0.1305], ["Rh", "1c", "2/3", "1/3", 0.0272], ["Ag", "3d", 0.4798, 0.5202, 0.6761], ["Ag", "3d", 0.8546, 0.1454, 0.1881]], "relaxed_in": "r²SCAN", "before_relaxation": {"source": "a calculated one from the Alexandria database", "space_group": "P3m1", "cell": {"a": 11.73, "c": 8.024}, "sites": [["Ba", "1a", 0, 0, 0], ["Ba", "1b", "1/3", "2/3", 0.4883], ["Ba", "3d", 0.1239, 0.8761, 0.4544], ["Ba", "3d", 0.2094, 0.7906, 0.9447], ["Ba", "3d", 0.5409, 0.4591, 0.2468], ["Ba", "3d", 0.7899, 0.2101, 0.7812], ["Rh", "1a", 0, 0, 0.6384], ["Rh", "1b", "1/3", "2/3", 0.1293], ["Rh", "1c", "2/3", "1/3", 0.0181], ["Ag", "3d", 0.4808, 0.5192, 0.6706], ["Ag", "3d", 0.8537, 0.1463, 0.1823]]}}, "notes_on_the_results": {"notes": ["The BaAg₂ in the mixture lies 7 meV per atom below a measured form, which is in space group Imma (COD 2009180).", "No lower state came from starting with parallel spins."]}, "run_times": {"relaxation_and_ground_state": ["The learned potential PET-MAD, first guess at the structure, which DFT may not use (23 atoms): 13 s on 4 vCPUs (Intel Xeon).", "r²SCAN single point, 2 runs (23 atoms): 68 s (36 k-points, light settings) and 3.3 min (12 k-points, spin-polarised) on 4 vCPUs (Intel Xeon).", "r²SCAN single point, 2 runs (23 atoms, 36 k-points, spin-polarised, light settings): 52 to 59 s each on 16 vCPUs (Intel Xeon).", "r²SCAN relaxation, 2 runs (23 atoms): 79 s (144 k-points, 2 steps) and 93 s (60 k-points, 7 steps) on 16 vCPUs (Intel Xeon).", "r²SCAN single point with band energies (23 atoms, 60 k-points, bands at 54 k-points): 44 s on 16 vCPUs (AMD EPYC).", "Together these used 1.8 vCPU-hours."]}}